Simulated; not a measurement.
{"formula": "Sr2CoRhO6", "space_group": "C2/m", "property": "magnetic ground state among collinear orders", "method": {"name": "r²SCAN+U (U = 2.3 eV on Co)", "program": "dft", "known_error": "On oxides and halides with a U in our tests, it told rightly whether a magnet has a net moment or is an antiferromagnet in 158 of 184, missed measured ordered moments by 0.3 μB on average, and gave an order to 10 of 11 that really have none. Its competing phases and elements may have used one too. Put on one zero, their energies agreed within 0.13 meV per atom in nine of ten, but about one magnetic run in fifty ended in another state."}, "notes": ["The moments are spins alone, and a site's is that within a sphere whose radius is about 0.4 of its atom's shortest bond. That holds only a third to three quarters of a 4d or 5d ion's spin.", "A label such as O3 counts that element's sites, in the structure's order."], "caution": "Some of these results are doubtful; see the notes after them.", "values": {"magnetic_order": "ferromagnetic", "kind_of_order_is_decided_in_this_method": false, "net_moment_μB_per_formula_unit": 6.0, "magnetisation_T": 0.59, "site_moments_μB": {"Co": 2.89, "Rh": 1.04, "O3": 0.25, "O1": 0.23, "O2": 0.26}, "spin_polarisation_at_fermi_level_percent": -100, "whole_band_gap_of_the_insulating_spin_eV": 2.11, "list_of_orders": [{"order": "parallel spins", "energy_meV_per_magnetic_atom": 0}, {"order": "spins opposed in half of the Co–Rh pairs at 3.82 Å, half at 3.92 Å, none at 3.98 Å and none of the Co–Co pairs at 5.46 Å", "energy_meV_per_magnetic_atom": 26}, {"order": "spins opposed in half of the Co–Rh pairs at 3.82 Å, half at 3.92 Å, half at 3.98 Å and none of the Co–Co pairs at 5.46 Å", "energy_meV_per_magnetic_atom": 40}]}, "structure": {"cell": {"a": 7.637, "b": 7.976, "c": 5.455, "beta": 134.11}, "sites": [["Sr", "4g", 0, 0.249, 0], ["Co", "2c", 0, 0, 0.5], ["Rh", "2d", 0, 0.5, 0.5], ["O", "4h", 0, 0.256, 0.5], ["O", "4i", 0.2112, 0, 0.4324], ["O", "4i", 0.2894, 0, 0.0105]], "relaxed_in": "r²SCAN+U (U = 2.3 eV on Co)", "starting_structure": "a calculated one from the Alexandria database"}, "ground_state": {"method": "r²SCAN+U", "program": "dft", "energy_above_hull_meV_per_atom": 0}, "notes_on_the_results": {"notes": ["By their coarse meshes of k-points, the list's energies can be several meV off.", "The polarisation is averaged over about 0.1 eV, and is negative since it favours the minority spin.", "The crystal's relaxation began in space group P-1 with 10 atoms in the primitive cell, and ended within 0.03 Å of the higher symmetry of space group C2/m.", "One structure of this formula that might lie lower, Sr₂CoRhO₆ (from our own calculations, space group P-1, with 40 atoms in its primitive cell), went uncalculated, so the energy above the hull may be too low.", "The pairs that O bridges at over 140° are Co–O–Rh at 3.82 to 3.99 Å (164 to 180°).", "This is the lowest state found from 12 collinear starts. The list's distances and energies, per Co or Rh atom, are from rougher runs with fewer k-points, on the structure relaxed from parallel spins. With the two compared states relaxed and with the full k-points, the best other state of short period lies 39 meV per Co or Rh atom higher. An order that turns over less often, as with two layers up and two down, lies closer to parallel spins, at +23 meV per Co or Rh atom with the full k-points, but isn't counted as the best other state. The list leaves out further states, from +42 up.", "The electrons with a U may settle in several states, and this is the lowest that a search found in this cell.", "It is a half-metal, with its gap in the majority spin.", "The crystal comes out as a metal with its U, which suits insulators: a U favours moments, and an order of charges or orbitals that would open a gap can be missed.", "The ground state leaves out spin–orbit coupling, which is strong on Rh, and can change or remove the moments, and with them the order and any gap."]}}